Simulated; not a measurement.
{"material": "amorphous SiO₂/largely crystalline HfO₂ with an oxide layer of 75% Ag and 25% Sr", "family": "dipole layers between amorphous silica and largely crystalline hafnia", "design": {"dopant": "Ag", "codopant": "Sr", "share": 25}, "added_cations_1e14_per_cm2": {"Ag": 5.44, "Sr": 1.81}, "method": "Learned potentials made this structure. NEP89 quenched the two films, and PET-MAD relaxed them, and then, with every mass set to 25 u, melted the middle of the stack at 5000 K, held it at 3200 K for 4.5 ps, cooled it to 1400 K in 9 ps and then to 100 K, and relaxed it. r²SCAN at 500 eV (PAW, Γ point, dipole correction) then relaxed it for up to 12 steps, towards 0.12 eV/Å. Atoms tagged 0 stayed where the potentials put them, and those tagged 2 moved as one body. The undoped stacks' and crystalline oxides' values were calculated beforehand in the DFT code, with the same PAW files. A threshold shift is the vacuum step of a blank, which is the same stack with a layer of HfO₂, less this stack's.", "check_against_measurements": "This method missed its check: for six elements, differences between mean shifts were 0.32 V off, where 0.25 was allowed and predicting no change gives 0.44. That supports a large change's direction, and not its size. The other quantities are unchecked. No measured shift was compared for Ag. Measured with Sr alone, in other stacks: the most negative of five caps of unknown dose (Kirsch et al., Applied Physics Letters, 2008), whose shifts were 0.25 to 0.6 V in size (Sivasubramani et al., VLSI Symposium 2007).", "limits": "There is no silicon channel, gate metal or fixed charge, and the layer was put at the interface by hand. The potentials have no explicit long-range electrostatics. PET-MAD's energies favour large dipoles more than r²SCAN's do, so it probably exaggerates differences between layers. The slab's free faces can set its gap. The melt's height is fixed by an assumed volume for each oxide, which the added thickness mostly repeats.", "note": "This is one small glass. Its step scatters from glass to glass by 0.6 to 1.2 V, depending on the layer, so only the mean of many is a prediction. A state's shares are as the DFT code divides it among the atoms, and another division would give other shares.", "zero_of_the_shifts": "The blank only adds HfO₂ to HfO₂, which should shift nothing, yet its vacuum step lies 0.26 ± 0.05 V from that of the stack with no layer, for an unknown cause. So the zero of these shifts is unsure by about that much, and those from the blank were mostly more negative than the measured ones.", "threshold_shift_of_all_cells_V": {"mean": -1.051, "standard_error": 0.075, "cells": 123, "mean_from_the_stack_with_no_layer": -0.787}, "r2SCAN": {"vacuum_step_hafnia_less_silica_eV": 1.121, "slab_gap_eV": 2.336, "highest_filled_state_shares": {"O": 0.95, "Si": 0.0, "Hf": 0.04, "Ag": 0.0, "Sr": 0.0}, "lowest_empty_state_shares": {"O": 0.52, "Si": 0.12, "Hf": 0.0, "Ag": 0.36, "Sr": 0.0}, "threshold_shift_V": -2.67, "largest_force_left_eV_per_angstrom": 0.067, "dopants": {"Ag": {"effective_coordination_number": 2.31, "oxygen_bond_angstrom": 2.189, "share_of_its_oxygens_on_Si": 0.67, "share_of_its_oxygens_on_Hf": 0.42}, "Sr": {"effective_coordination_number": 4.77, "oxygen_bond_angstrom": 2.452, "share_of_its_oxygens_on_Si": 0.2, "share_of_its_oxygens_on_Hf": 0.8}}, "Si_O_Si_bridges": 45, "oxygens_on_one_Si": 6, "O_O_bonds": 0}, "structure_from_the_learned_potentials": {"cell_angstrom": [10.5, 10.5, 29.0], "elements": "O O Si O O O O O O O Si O O O Si Si O O Si Si O O Si Si O O Si O Si Si O Si Si Si Si Si O Si Si O Si O Si O O O O O Si O O O O O O Si O O O O O O O Si O O Si O O O O O Hf O O Hf O O O O O Hf Hf Hf O Hf O O O O Hf O O O Hf O O Hf Hf O O O O O O O Hf O O O Hf Hf Hf O O O O O O O O Hf O O O Hf Hf Hf O Hf O Hf O O Hf O O O O Hf Hf Hf O O Ag O Ag O O Ag Ag Ag O Ag O Sr Sr", "tags": "0101110100101101000010010111110001110000000001010000111101111101111110002112122122111122222122111122112112122111211221212211211212222112112212211111111111111", "positions_angstrom": [[8.918, 8.432, 8.506], [3.267, 0.375, 12.292], [9.775, 1.052, 7.272], [8.035, 10.282, 10.243], [9.336, 8.131, 11.184], [5.637, 0.59, 11.174], [4.837, 8.443, 8.104], [9.195, 6.327, 13.243], [6.283, 1.078, 8.72], [0.777, 1.049, 6.685], [6.289, 7.97, 11.924], [5.702, 6.305, 5.676], [0.797, 0.448, 11.305], [4.93, 6.403, 10.023], [7.134, 6.383, 6.548], [1.77, 0.922, 12.65], [3.78, 4.45, 5.421], [2.109, 9.531, 5.56], [1.842, 8.138, 6.401], [5.511, 2.351, 8.074], [7.472, 8.391, 12.958], [2.535, 3.349, 7.374], [4.111, 5.93, 6.071], [8.703, 3.378, 10.607], [6.579, 3.515, 7.851], [9.975, 8.689, 13.825], [0.445, 1.484, 10.078], [3.378, 5.885, 11.867], [9.041, 7.889, 12.832], [8.333, 8.715, 10.016], [4.159, 5.885, 7.695], [8.142, 3.76, 7.573], [2.794, 3.078, 8.943], [1.301, 3.868, 13.301], [2.077, 5.506, 10.965], [8.963, 4.72, 13.386], [8.94, 2.442, 6.973], [2.239, 0.499, 6.258], [9.228, 8.556, 6.915], [8.087, 7.658, 6.146], [5.133, 6.892, 8.538], [8.111, 5.044, 6.548], [3.501, 2.99, 6.11], [4.367, 2.756, 9.143], [4.866, 2.257, 6.6], [10.178, 2.748, 10.722], [2.849, 6.98, 5.752], [5.295, 4.02, 11.485], [3.508, 9.333, 8.433], [3.264, 0.193, 7.539], [6.653, 6.576, 8.09], [2.259, 8.384, 7.97], [6.897, 8.048, 10.402], [1.399, 6.721, 10.183], [1.083, 4.974, 12.128], [4.34, 10.156, 11.375], [0.204, 7.961, 6.458], [2.41, 4.346, 9.862], [7.564, 2.27, 10.667], [5.94, 6.442, 12.322], [4.936, 8.823, 12.082], [1.791, 2.533, 12.521], [8.663, 4.085, 9.084], [6.878, 0.908, 10.209], [3.579, 9.734, 9.989], [8.497, 4.36, 11.849], [4.89, 5.527, 11.398], [1.858, 1.854, 9.416], [2.368, 4.16, 14.462], [9.102, 10.183, 6.663], [2.8, 1.732, 5.327], [9.939, 0.973, 8.892], [10.275, 8.024, 23.246], [3.257, 9.849, 17.628], [6.697, 2.434, 17.933], [6.774, 2.776, 23.248], [1.473, 10.365, 20.051], [1.527, 4.07, 23.62], [3.274, 1.301, 21.859], [5.004, 10.379, 20.012], [10.273, 9.276, 21.662], [3.274, 2.775, 23.246], [7.164, 3.466, 16.232], [8.586, 6.475, 18.512], [3.288, 5.501, 18.248], [3.395, 4.576, 16.139], [8.525, 1.631, 23.673], [3.274, 6.552, 21.861], [6.776, 6.551, 21.86], [8.523, 9.32, 23.62], [8.525, 5.439, 22.148], [8.48, 10.456, 20.004], [10.275, 6.554, 21.857], [1.523, 1.629, 23.671], [10.307, 9.201, 19.432], [10.253, 3.837, 13.858], [6.837, 10.256, 17.921], [10.326, 3.741, 19.643], [3.275, 8.025, 23.248], [5.024, 1.629, 23.672], [1.909, 6.19, 16.253], [8.468, 5.169, 20.055], [10.274, 1.302, 21.86], [1.445, 2.678, 19.496], [3.136, 3.146, 17.436], [5.025, 6.879, 23.672], [5.267, 6.362, 18.228], [6.774, 9.275, 21.664], [10.274, 4.026, 21.666], [7.87, 4.474, 14.547], [6.69, 9.072, 19.499], [8.313, 1.05, 18.191], [6.776, 8.024, 23.247], [5.266, 3.272, 15.626], [8.65, 2.634, 19.476], [5.02, 4.07, 23.621], [8.521, 4.071, 23.622], [1.445, 5.207, 20.009], [6.775, 1.302, 21.861], [4.858, 2.79, 19.663], [8.527, 6.879, 23.673], [5.024, 0.189, 22.148], [6.922, 7.515, 17.998], [4.802, 7.95, 19.319], [3.274, 4.025, 21.663], [3.121, 3.746, 19.453], [6.697, 3.688, 19.567], [1.523, 0.19, 22.145], [5.369, 5.279, 19.918], [5.024, 5.44, 22.148], [5.024, 9.319, 23.621], [8.523, 0.19, 22.148], [6.774, 4.024, 21.665], [10.17, 7.606, 17.899], [3.2, 9.321, 19.523], [1.522, 9.32, 23.619], [8.571, 7.966, 19.843], [8.478, 1.922, 16.23], [3.274, 9.274, 21.663], [10.274, 2.775, 23.248], [1.303, 6.333, 18.243], [1.524, 5.44, 22.148], [1.523, 6.879, 23.673], [4.8, 6.056, 16.268], [10.086, 5.904, 9.351], [7.058, 4.928, 17.771], [0.672, 7.279, 14.932], [1.657, 7.934, 19.386], [1.272, 0.418, 14.027], [5.191, 3.434, 13.486], [2.906, 8.171, 16.477], [1.256, 8.731, 10.956], [10.189, 5.024, 18.059], [5.996, 6.061, 14.53], [9.965, 10.417, 17.838], [10.016, 0.094, 15.404], [4.678, 1.226, 17.659]]}, "structure_after_r2SCAN": {"cell_angstrom": [10.5, 10.5, 29.0], "elements": "O O Si O O O O O O O Si O O O Si Si O O Si Si O O Si Si O O Si O Si Si O Si Si Si Si Si O Si Si O Si O Si O O O O O Si O O O O O O Si O O O O O O O Si O O Si O O O O O Hf O O Hf O O O O O Hf Hf Hf O Hf O O O O Hf O O O Hf O O Hf Hf O O O O O O O Hf O O O Hf Hf Hf O O O O O O O O Hf O O O Hf Hf Hf O Hf O Hf O O Hf O O O O Hf Hf Hf O O Ag O Ag O O Ag Ag Ag O Ag O Sr Sr", "tags": "0101110100101101000010010111110001110000000001010000111101111101111110002112122122111122222122111122112112122111211221212211211212222112112212211111111111111", "positions_angstrom": [[8.918, 8.432, 8.506], [3.234, 0.422, 12.26], [9.775, 1.052, 7.272], [8.026, 10.284, 10.228], [9.27, 8.083, 11.16], [5.621, 0.561, 11.169], [4.837, 8.443, 8.104], [9.058, 6.362, 13.261], [6.283, 1.078, 8.72], [0.777, 1.049, 6.685], [6.219, 7.971, 11.914], [5.702, 6.305, 5.676], [0.762, 0.408, 11.278], [4.866, 6.452, 10.022], [7.134, 6.383, 6.548], [1.722, 0.937, 12.615], [3.78, 4.45, 5.421], [2.109, 9.531, 5.56], [1.842, 8.138, 6.401], [5.511, 2.351, 8.074], [7.397, 8.438, 12.922], [2.535, 3.349, 7.374], [4.111, 5.93, 6.071], [8.643, 3.386, 10.601], [6.579, 3.515, 7.851], [9.917, 8.789, 13.728], [0.419, 1.492, 10.092], [3.299, 5.879, 11.847], [8.959, 7.92, 12.824], [8.285, 8.709, 10.008], [4.159, 5.885, 7.695], [8.142, 3.76, 7.573], [2.794, 3.078, 8.943], [1.102, 3.861, 13.111], [2.03, 5.532, 10.895], [8.779, 4.756, 13.331], [8.94, 2.442, 6.973], [2.239, 0.499, 6.258], [9.228, 8.556, 6.915], [8.087, 7.658, 6.146], [5.133, 6.892, 8.538], [8.111, 5.044, 6.548], [3.501, 2.99, 6.11], [4.367, 2.756, 9.143], [4.866, 2.257, 6.6], [10.1, 2.724, 10.734], [2.849, 6.98, 5.752], [5.232, 4.044, 11.373], [3.508, 9.333, 8.433], [3.264, 0.193, 7.539], [6.653, 6.576, 8.09], [2.259, 8.384, 7.97], [6.828, 8.075, 10.38], [1.391, 6.775, 10.117], [0.931, 4.98, 11.944], [4.301, 10.161, 11.373], [0.204, 7.961, 6.458], [2.404, 4.384, 9.795], [7.51, 2.274, 10.681], [5.869, 6.449, 12.319], [4.856, 8.817, 12.081], [1.653, 2.532, 12.351], [8.663, 4.085, 9.084], [6.86, 0.899, 10.216], [3.558, 9.748, 9.978], [8.39, 4.459, 11.75], [4.825, 5.551, 11.386], [1.83, 1.881, 9.427], [2.188, 4.158, 14.222], [9.102, 10.183, 6.663], [2.8, 1.732, 5.327], [9.939, 0.973, 8.892], [9.726, 7.894, 23.038], [2.676, 9.736, 17.397], [6.2, 2.318, 17.694], [6.225, 2.646, 23.04], [0.93, 10.239, 19.836], [0.978, 3.939, 23.412], [2.726, 1.171, 21.65], [4.461, 10.278, 19.779], [9.724, 9.146, 21.454], [2.726, 2.645, 23.038], [6.782, 3.388, 16.102], [8.055, 6.372, 18.335], [2.815, 5.37, 18.079], [2.957, 4.53, 16.004], [7.976, 1.5, 23.464], [2.726, 6.422, 21.652], [6.227, 6.421, 21.652], [7.974, 9.189, 23.412], [7.976, 5.309, 21.939], [7.908, 10.332, 19.786], [9.726, 6.423, 21.648], [0.974, 1.498, 23.462], [9.796, 9.052, 19.235], [10.07, 3.823, 13.696], [6.296, 10.146, 17.695], [9.776, 3.623, 19.438], [2.726, 7.895, 23.039], [4.475, 1.499, 23.464], [1.398, 5.961, 16.105], [7.928, 5.039, 19.851], [9.725, 1.172, 21.652], [0.888, 2.55, 19.244], [2.625, 3.033, 17.2], [4.476, 6.749, 23.464], [4.732, 6.284, 18.108], [6.225, 9.144, 21.456], [9.725, 3.896, 21.458], [7.644, 4.454, 14.43], [6.161, 8.981, 19.302], [7.79, 0.911, 17.997], [6.227, 7.894, 23.039], [4.883, 3.332, 15.463], [8.108, 2.506, 19.277], [4.471, 3.94, 23.413], [7.972, 3.941, 23.414], [0.91, 5.072, 19.784], [6.226, 1.172, 21.652], [4.33, 2.684, 19.42], [7.978, 6.748, 23.464], [4.476, 0.058, 21.939], [6.384, 7.42, 17.83], [4.261, 7.838, 19.18], [2.725, 3.895, 21.454], [2.565, 3.609, 19.248], [6.17, 3.561, 19.378], [0.974, 0.059, 21.937], [4.873, 5.166, 19.739], [4.475, 5.309, 21.94], [4.475, 9.189, 23.412], [7.974, 0.06, 21.939], [6.225, 3.894, 21.456], [9.647, 7.477, 17.7], [2.652, 9.226, 19.316], [0.974, 9.19, 23.41], [8.05, 7.845, 19.659], [8.116, 1.864, 16.082], [2.726, 9.144, 21.455], [9.726, 2.645, 23.04], [0.767, 6.194, 18.022], [0.975, 5.309, 21.94], [0.974, 6.749, 23.464], [4.278, 6.146, 16.055], [10.004, 5.946, 9.462], [6.55, 4.837, 17.575], [0.612, 7.423, 14.873], [1.155, 7.813, 19.128], [1.263, 0.49, 14.018], [4.946, 3.432, 13.355], [3.119, 8.082, 16.22], [1.195, 8.723, 10.977], [9.632, 4.899, 17.85], [5.867, 5.988, 14.628], [9.452, 10.29, 17.668], [9.93, 0.249, 15.388], [4.165, 1.104, 17.439]]}, "run_times": ["melt and quench of 2 cells with the learned potential PET-MAD, 64 runs (157 atoms): 2,708 to 5,599 s each on 4 vCPUs (AMD EPYC, Intel Xeon).", "r²SCAN relaxation, 125 runs (157 atoms): 108 to 845 s each on 16 vCPUs (AMD EPYC, Intel Xeon).", "HSE06 single point, 4 runs (157 atoms): 424 to 968 s each on 16 vCPUs (AMD EPYC, Intel Xeon)."]}